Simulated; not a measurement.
{"property": "migration barrier, by several methods", "host": "Si3N4", "host_structure": "β-phase", "defect": "interstitial Cr", "charge": 2, "unpaired_electrons": 4, "definition": "The highest point of the lowest path that was found on which the guest can travel without end in at least one direction, counted from the defect's lowest form (a form is a relaxed local minimum), at a fixed charge and spin. As for diffusion in equilibrium, the path needn't pass through that form, though a guest that starts there has to get out of it first. The guest may take a host atom's site while that atom stays beside it (within 3.3 Å for the lowest form, unless the path has a lower one, and about 4.3 Å on the way, or 0.3 Å more in the larger cell). It leaves out the energy to form the defect, and any trapping at others. That path is r²SCAN's, for travel along [0 0 1]. A rough first look in r²SCAN tried the charges +3, +2, +1 and 0. This one was taken as the lowest of those over part of the gap. It needn't be the stable one at a given Fermi level.", "in_every_method": "The structures are r²SCAN's, in fixed supercells on the host's r²SCAN lattice, and the other methods' values are at those. A method shares the doubts of those that it builds on. There is no zero-point, thermal or spin–orbit term, and the two functionals have no added dispersion term. The number of unpaired electrons is held. A charged cell has a uniform background, and no correction, which would nearly cancel in a barrier.", "check_against_measurements": "Only the two functionals were set against measurements of anything like this defect. The search can miss a lower form or path, which no later method would mend, and a measured barrier can include trapping or be along a harder direction.", "methods": [{"method": "r²SCAN", "program": "dft", "how": "Plane-wave PAW DFT, on the host's r²SCAN lattice, with the supercell fixed and all atoms free. Forms were relaxed from many starts and joined by climbing-image elastic bands, in r²SCAN at 420 eV, in 126 sites with one mean-value k-point. The search then went on from its low forms and hops in 280 sites with the Γ point. In all it took 69 relaxations and 44 bands in r²SCAN. r²SCAN's barrier is from single points on the deciding structures, at 520 eV with one mean-value k-point. Those runs were made earlier, and aren't among the times below.", "known_error": "It missed 10 loosely measured barriers of interstitials, most in nitrides, by 0.43 eV on average (at worst 1.15 too low).", "barrier_eV": 0.34}, {"method": "HSE06", "program": "dft", "how": "r²SCAN's value, plus the change from r²SCAN to HSE06 in self-consistent single points, in 126 sites at 520 eV with one mean-value k-point.", "known_error": "With its own structures it did about as well as r²SCAN on those.", "barrier_eV": 0.36}, {"method": "RPA+ on r²SCAN's orbitals", "program": "dft", "how": "r²SCAN's value, plus the change from r²SCAN to exact exchange with random-phase correlation and a local short-range correction, evaluated once on r²SCAN's orbitals. That is for the whole cell of 126 sites at 500 eV, without the cores' correlation, at the one k-point (½, ½, 0).", "known_error": "It wasn't checked on this sort of defect, and was no nearer than r²SCAN to other guests' measured barriers. Another k-point moved its change by up to 0.24 eV in a test with a small gap, and by 0.03 or less in four others.", "barrier_eV": 0.38, "each_run_with_its_scf": ["36.3 minutes on 32 vCPUs, with 32 GiB", "37.1 minutes on 32 vCPUs, with 32 GiB"]}, {"method": "RPA+ on HSE06's orbitals", "program": "dft", "how": "HSE06's value, plus the change from HSE06 to exact exchange with random-phase correlation and a local short-range correction, evaluated once on HSE06's orbitals. That is for the whole cell of 126 sites at 500 eV, without the cores' correlation, at the one k-point (½, ½, 0).", "known_error": "It wasn't checked on this sort of defect, and was no nearer than r²SCAN to other guests' measured barriers. Other k-points moved its change by up to 0.05 eV in five hops in Si and Ge.", "barrier_eV": 0.38, "each_run_with_its_scf": ["44.7 minutes on 32 vCPUs, with 43 GiB", "44.7 minutes on 32 vCPUs, with 43 GiB"]}, {"method": "CCSD(T) embedded in RPA+", "program": "dft", "how": "The value in RPA+ on HSE06's orbitals, plus the change when coupled cluster with singles, doubles and perturbative triples replaces it for a region around the defect, in the same cell and at the same k-point. It keeps about 8 to 11 virtual natural orbitals for each occupied one, with an MP2 correction for more. The rest of the crystal stays in RPA+.", "known_error": "It wasn't checked on this sort of defect, and was no nearer than r²SCAN to other guests' measured barriers. A larger region or more virtual orbitals moved it by up to 0.03 eV in five simple closed-shell hops.", "why_null": "It wasn't run, since a region of whole shells, with all the nearest neighbours of the atoms that change, would have over about 33 occupied orbitals, the limit that was set for these machines' memory.", "barrier_eV": null}], "structures": {"about": "r²SCAN's places in the smaller cell, in Å, of the atoms near the change, at the minimum and then at the saddle, where like atoms are paired by nearness. The saddle needn't lie beside the minimum, so the arrows needn't show a single hop, and an atom's periodic image may be nearer to the guest than the place that is shown.", "unit_cell_ang": [[7.605, 0.0, 0.0], [-3.803, 6.587, 0.0], [0.0, 0.0, 2.906]], "supercell_ang": [[0.0, 0.0, 8.717], [0.0, 13.173, 0.0], [-11.408, -6.587, 0.0]], "atoms": ["Cr 0.00 0.00 0.00 → 0.13 0.21 -0.72", "N -0.96 2.01 -0.70 → -1.00 2.06 -0.72", "N 2.38 -0.20 -0.73 → 2.29 -0.20 -0.72", "N 1.29 1.81 0.70 → 1.32 1.89 0.69", "N -1.29 -1.81 -0.70 → -1.28 -1.83 -0.72", "N 0.96 -2.01 0.70 → 1.02 -2.16 0.73", "N 1.38 1.96 -2.18 → 1.32 1.89 -2.14", "N -2.38 0.20 0.73 → -2.39 0.21 0.73", "Si 2.26 1.55 -0.76 → 2.30 1.59 -0.72", "Si -0.24 2.71 0.76 → -0.24 2.71 0.75", "Si 0.24 -2.71 -0.75 → 0.24 -2.73 -0.72", "Si -2.51 1.15 -0.73 → -2.54 1.15 -0.72", "Si -2.27 -1.55 0.76 → -2.22 -1.52 0.75", "Si 2.51 -1.15 0.74 → 2.45 -1.18 0.75", "N -2.42 0.21 -2.18 → -2.39 0.21 -2.18", "N 1.03 -2.17 -2.19 → 1.02 -2.16 -2.17", "Si -0.20 2.65 -2.19 → -0.24 2.71 -2.20", "Si 2.44 -1.16 -2.20 → 2.45 -1.18 -2.20", "N -1.39 -1.96 2.19 → -1.37 -1.96 2.18", "N -1.03 2.17 2.19 → -1.03 2.17 2.18", "N 2.42 -0.21 2.18 → 2.39 -0.22 2.18", "Si -2.22 -1.50 -2.19 → -2.22 -1.52 -2.19"]}, "run_times": ["r²SCAN single point, in the DFT code, 2 runs (127 atoms): 18 s each on 16 vCPUs (AMD EPYC).", "HSE06 single point, in the DFT code, 2 runs (127 atoms): 185 to 199 s each on 16 vCPUs (AMD EPYC).", "RPA+ single point on r²SCAN's orbitals, in the DFT code, 2 runs (127 atoms): 2,178 to 2,225 s each on 32 vCPUs (AMD EPYC).", "RPA+ single point on HSE06's orbitals, in the DFT code, 2 runs (127 atoms): 2,681 to 2,685 s each on 32 vCPUs (AMD EPYC)."]}